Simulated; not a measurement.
{"formula": "Sc3Ni2CuZn3", "space_group": "P-62m", "property": "electric field gradients and quadrupole couplings", "method": {"name": "r²SCAN", "program": "our DFT code", "known_error": "In our tests on 74 crystals, 83 quadrupole couplings of various elements lay typically 10% from the measured ones, and within 25% four times in five, though small ones can be far off."}, "notes": ["The gradients are for atoms at rest. Vzz is the tensor's principal value of largest size. A coupling is the size of eQVzz/h, for the isotope's tabulated quadrupole moment Q (Stone, IAEA, INDC(NDS)-0833, 2021).", "The gradient at Ni is less sure than the known error says. In our repeats of gradients over 0.3 × 10²¹ V/m² that passed our other checks, our DFT code's and VASP's sizes differed by over a quarter at 17 of 48 sites of Ni and 12 of 44 of Ir, against 4% of all others."], "caution": "Some of these results are doubtful; see the notes after them.", "structure": {"cell": {"a": 6.892, "c": 3.393}, "sites": [["Sc", "3f", 0.411, 0, 0], ["Ni", "2d", "1/3", "2/3", 0.5], ["Cu", "1a", 0, 0, 0], ["Zn", "3g", 0.7404, 0, 0.5]], "relaxed_in": "r²SCAN", "starting_structure": "a calculated one from the Open Quantum Materials Database"}, "values": {"sites": {"Sc": {"Vzz_1e21_V_per_m2": 1.28, "asymmetry": 0.32, "isotope": "45Sc", "quadrupole_coupling_size_MHz": 6.79, "highest_NQR_line_MHz": 1.44}, "Ni": {"Vzz_1e21_V_per_m2": 6.0, "asymmetry": 0.0, "isotope": "61Ni", "quadrupole_coupling_size_MHz": 23.5, "highest_NQR_line_MHz": 11.7}, "Cu": {"Vzz_1e21_V_per_m2": 0.45, "asymmetry": 0.0, "Vzz_axis": "along c", "isotope": "63Cu", "quadrupole_coupling_size_MHz": 2.39, "highest_NQR_line_MHz": 1.19}, "Zn": {"Vzz_1e21_V_per_m2": 2.1, "asymmetry": 0.43, "isotope": "67Zn", "quadrupole_coupling_size_MHz": 6.19, "highest_NQR_line_MHz": 1.8}}}, "ground_state": {"method": "r²SCAN", "program": "our DFT code", "energy_above_hull_meV_per_atom": 15, "magnetic_order": "none"}, "notes_on_the_results": {"notes": ["At Cu, a coarser mesh of k-points changes the gradient by 24%.", "By Löwdin's projections, Cu's d orbitals hold 9.79 electrons, and dxy + dx²−y² − (dxz + dyz)/2 − dz² is −0.01, with z along the axis of Vzz. These counts move charge from anions to cations, so they compare only between sites with like neighbours, and to about 0.03 electron. A positive imbalance makes Vzz more positive, but uneven p orbitals, which aren't counted, often outweigh it.", "At Sc, Ni and Zn, a coarser mesh of k-points may change the gradient by up to a quarter, or by 0.04 × 10²¹ V/m² where it is small."]}, "run_times": {"this_property": ["Our DFT code, r²SCAN single point with electric field gradients (9 atoms, 3,456 k-points): 27 s on 16 vCPUs (AMD EPYC).", "Our DFT code, r²SCAN single point with electric field gradients (9 atoms, 1,539 k-points): 42 s on 4 vCPUs (AMD EPYC).", "Our DFT code, r²SCAN single point (9 atoms, 896 k-points): 33 s on 4 vCPUs (AMD EPYC).", "Together these used 12 vCPU-minutes."]}}